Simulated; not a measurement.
{"formula": "NaLiCu2F8", "space_group": "I422", "property": "orbital make-up of the electronic states", "method": {"name": "r²SCAN, with Löwdin's projections of the states", "program": "our DFT code", "known_error": "In our tests on 61 crystals, our DFT code and VASP agreed within 0.05 eV on a centre and 1 point on a share nine times in ten, but another choice of orbitals often changes a share by 10 to 60% of itself, and typically moves a centre by 0.1 eV, or by 0.3 for an early metal's d and 0.7 for a metal's p."}, "notes": ["Our DFT code projects the states on free atoms' orbitals, made orthogonal by Löwdin's method, and our own script averages over energy, so counts and shares are approximate.", "A shell's centre is the mean energy of the middle 80% of its filled states, over all its element's atoms, and its marks are the means around their 10% and 90% points. Its count includes its share of the bonds, so a formally empty shell has one too.", "What a shell has below the lowest energy that is counted, as in the 2s bands of N, O and F, is left out, so its count can be short.", "Energies are from the valence-band top, and states are counted down to −12 eV. A shell may have gaps between its marks, so its centre is a mean and needn't be a level. Weight in a distant band can pull a mark far out, and the centre too.", "The shares of the highest filled and the lowest empty state are means over any states that are degenerate with them. Those within 0.3 eV can differ, since a flatter band nearby can outweigh that state.", "The rest of the states lies in shells that aren't named, such as most elements' outer s, or in no orbital, as between the atoms. Most metals' empty p shells aren't projected on, so their neighbours' counts and shares take in part of that weight.", "The remaining notes are on the crystal's structure and ground state.", "In our tests on oxides and fluorides of Cu or Ag that is beyond divalent, the gap in r²SCAN was typically 45 to 65% narrower than HSE06's, which may itself be too wide."], "values": {"filled_shells": {"Cu 3d": {"electrons_per_atom": 8.8, "centre_eV": -2.14, "lower_mark_eV": -4.8, "upper_mark_eV": -0.3}, "F 2p": {"electrons_per_atom": 5.6, "centre_eV": -2.22, "lower_mark_eV": -4.6, "upper_mark_eV": -0.5}}, "shares_within_0.3_eV_of_the_valence_band_top_percent": {"Cu 3d": 50, "F 2p": 47, "the rest": 2}, "shares_within_0.3_eV_of_the_conduction_band_bottom_percent": {"F 2p": 50, "Cu 3d": 47, "the rest": 3}, "shares_of_the_highest_filled_state_percent": {"Cu 3d": 51, "F 2p": 47, "the rest": 2}, "shares_of_the_lowest_empty_state_percent": {"Cu 3d": 49, "F 2p": 48, "the rest": 3}}, "structure": {"cell": {"a": 5.249, "c": 9.781}, "sites": [["Na", "2a", 0, 0, 0], ["Li", "2b", 0, 0, 0.5], ["Cu", "4d", 0, 0.5, 0.25], ["F", "16k", 0.1641, 0.324, 0.625]], "relaxed_in": "r²SCAN", "starting_structure": "a calculated one, made by putting other elements into a structure from the Materials Project or the Crystallography Open Database and relaxing it with the learned potential PET-OMat"}, "ground_state": {"method": "r²SCAN", "program": "our DFT code", "energy_above_hull_meV_per_atom": 65, "magnetic_order": "none"}, "run_times": {"this_property": ["Our DFT code, r²SCAN single point with density of states (12 atoms, 6×6×6 k-mesh, 12×12×12 k-mesh for the density of states): 19 s on 16 vCPUs (Intel Xeon)."]}}